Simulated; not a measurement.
{"formula": "KTlF3", "space_group": "P-1", "property": "electric field gradients and quadrupole couplings", "method": {"name": "r²SCAN", "program": "dft", "known_error": "In our tests on 74 crystals, 83 quadrupole couplings of various elements lay typically 10% from the measured ones, and within 25% four times in five, though small ones can be far off."}, "notes": ["The gradients are for atoms at rest. Vzz is the tensor's principal value of largest size. A coupling is the size of eQVzz/h, for the isotope's tabulated quadrupole moment Q (Stone, IAEA, INDC(NDS)-0833, 2021). A site's number counts its element's sites in the structure's order.", "Spin–orbit coupling is left out, which can move the gradients at and beside Tl. In our tests it moved some heavy elements' by next to nothing, and Bi's in Bi₂Se₃ by over half.", "We haven't compared a gradient at Tl1 and Tl2 with measurement, so the known error doesn't cover it.", "The remaining notes are on the crystal's structure and ground state.", "The crystal's structure is within 0.1 Å of space group C2/m.", "The gap of a halide in r²SCAN is typically 25 to 35% too narrow, by our tests."], "caution": "Some of these results are doubtful; see the notes after them.", "structure": {"cell": {"a": 6.371, "b": 6.646, "c": 6.445, "alpha": 61.09, "beta": 59.76, "gamma": 60.46}, "sites": [["K", "2i", 0.2298, 0.2803, 0.246], ["Tl", "1a", 0, 0, 0], ["Tl", "1h", 0.5, 0.5, 0.5], ["F", "2i", 0.2026, 0.6394, 0.3447], ["F", "2i", 0.2043, 0.6373, 0.8143], ["F", "2i", 0.4209, 0.1566, 0.7092]], "relaxed_in": "r²SCAN", "starting_structure": "a calculated one from the Open Quantum Materials Database"}, "values": {"sites": {"K": {"Vzz_1e21_V_per_m2": -1.67, "asymmetry": 0.76, "Vzz_axis": "towards a neighbouring F", "isotope": "39K", "quadrupole_coupling_size_MHz": 2.43, "highest_NQR_line_MHz": 1.33}, "Tl1": {"Vzz_1e21_V_per_m2": -6.25, "asymmetry": 0.29}, "Tl2": {"Vzz_1e21_V_per_m2": -2.14, "asymmetry": 0.94}, "F1": {"Vzz_1e21_V_per_m2": 9.18, "asymmetry": 0.05}, "F2": {"Vzz_1e21_V_per_m2": 9.18, "asymmetry": 0.06}, "F3": {"Vzz_1e21_V_per_m2": 9.62, "asymmetry": 0.0}}}, "ground_state": {"method": "r²SCAN", "program": "dft", "energy_above_hull_meV_per_atom": 39, "magnetic_order": "none"}, "notes_on_the_results": {"notes": ["Where the asymmetry is near 1, Vzz's sign and axis say little.", "The remaining notes are on the crystal's structure and ground state.", "Another structure of this formula, one from Alexandria in space group C2/c, lies 8 meV per atom below the crystal."]}, "run_times": {"this_property": ["r²SCAN single point with electric field gradients (10 atoms, 6×6×6 k-mesh): 11 s on 16 vCPUs (Intel Xeon)."]}}